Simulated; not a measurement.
{"formula": "La2Co2Ga2N", "space_group": "C2/m", "property": "magnetic ordering temperature, exchange couplings and magnons", "method": {"name": "r²SCAN linear response, with a classical Monte Carlo", "program": "The DFT code and UppASD 6.0.2"}, "notes": ["These values belong to the calculated collinear order, which may well not be the real one, and another order would have others.", "The spins are turned slightly, with all the electrons free to relax, and the energy is mapped on E = −Σ J e·e over pairs of unit vectors, so a positive J favours parallel spins.", "The model leaves out anisotropy, which can hold a collinear order against a small gain.", "The Curie–Weiss temperature is much rougher than an ordering temperature, and can have the wrong sign where couplings compete.", "A coupling's neighbours are the number of such pairs that an atom of its first site has, on average.", "The remaining notes are on the crystal's structure and ground state.", "r²SCAN can give a metal moments that are too large, or that the real one lacks, and can choose the wrong order.", "r²SCAN puts the magnetic metals Cr, Fe and Co too low in energy beside many of their compounds, so this crystal's energy above the hull may be too high."], "caution": "Some of these results are doubtful; see the notes after them.", "values": {"neel_temperature_K": null, "mean_field_temperature_K": null, "curie_weiss_temperature_K": 109, "model_keeps_the_order": false, "magnon_bandwidth_meV": null, "mean_spins_with_what_they_induce_μB": {"Co": 1.11}, "chief_couplings": [{"pair": "Co–Co", "distance_Å": 3.11, "neighbours": 1, "spins": "parallel", "J_meV": 24.2}, {"pair": "Co–Co", "distance_Å": 3.11, "neighbours": 1, "spins": "opposed", "J_meV": 3.8}, {"pair": "Co–Co", "distance_Å": 3.64, "neighbours": 1, "spins": "parallel", "J_meV": 31.8}, {"pair": "Co–Co", "distance_Å": 4.06, "neighbours": 2, "spins": "opposed", "J_meV": -12.5}, {"pair": "Co–Co", "distance_Å": 5.46, "neighbours": 1, "spins": "opposed", "J_meV": -4.1}, {"pair": "Co–Co", "distance_Å": 5.46, "neighbours": 1, "spins": "opposed", "J_meV": -1.6}, {"pair": "Co–Co", "distance_Å": 5.72, "neighbours": 1, "spins": "parallel", "J_meV": 3.7}, {"pair": "Co–Co", "distance_Å": 6.04, "neighbours": 2, "spins": "opposed", "J_meV": 3.0}, {"pair": "Co–Co", "distance_Å": 6.04, "neighbours": 2, "spins": "parallel", "J_meV": -2.2}, {"pair": "Co–Co", "distance_Å": 6.53, "neighbours": 1, "spins": "opposed", "J_meV": -6.6}, {"pair": "Co–Co", "distance_Å": 6.53, "neighbours": 1, "spins": "parallel", "J_meV": 3.0}, {"pair": "Co–Co", "distance_Å": 8.36, "neighbours": 2, "spins": "parallel", "J_meV": 1.8}, {"pair": "Co–Co", "distance_Å": 8.36, "neighbours": 2, "spins": "opposed", "J_meV": -0.3}]}, "structure": {"cell": {"a": 11.436, "b": 4.063, "c": 7.225, "beta": 129.48}, "sites": [["La", "4i", 0.4497, 0, 0.1794], ["Co", "4i", 0.1882, 0, 0.2931], ["Ga", "4i", 0.1759, 0, 0.6162], ["N", "2a", 0, 0, 0]], "relaxed_in": "r²SCAN", "starting_structure": "a calculated one from the Alexandria database"}, "ground_state": {"method": "r²SCAN", "program": "dft", "energy_above_hull_meV_per_atom": 138, "magnetic_order": "antiferromagnetic"}, "notes_on_the_results": {"notes": ["With all its spins parallel, the crystal lies 6.1 meV per spin above this order in r²SCAN, which is far less than in the model. So its spins don't follow the model, and none of these values can be relied on.", "In this calculation it is a metal. The moment on N (0.16 μB) counts as induced, and not as a spin. Induced moments are by Hirshfeld's partitioning.", "All of one atom's couplings add up to: Co +100 meV. In such a sum each counts as positive where it favours this order. The model fades them out between 12 and 24 Å, and each sum is of the faded ones, though the chief couplings are given whole. Pairs that the crystal's symmetry relates have different couplings in this order, which no Heisenberg model on a rigid lattice would give. One cause may be that the order strains the cell, so that the pairs' lengths differ from those listed by up to 0.08 Å. The couplings are therefore averaged for all but the magnons, and then add up to: Co +71.1 meV. In the model, parallel spins lie 21 meV per spin above this order, with the structure held.", "Cooled in UppASD, the model ends in a spiral or canted state, 0.45 meV per spin below this order. That gain is 1.3% of the cooled state's energy. In that state the Co–Co pairs at 3.11 Å that are opposed in this order have a mean cosine of +0.21, and the Co–Co pairs at 3.11 Å that are parallel in this order have a mean cosine of −0.21.", "In a classical Monte Carlo (UppASD) the cooled state orders at 109 K, against 279 K in mean field. Since that state isn't the collinear order that was calculated, neither of its temperatures is given as a value. Couplings from small turns may not hold so far from the calculated order, so they suggest only that turning some spins would lower it. In one direction the order has next to no stiffness, so the Monte Carlo's figure depends much on the shape of the sample that was simulated, and isn't given as a value.", "The response is on a k-mesh of 384 points, with a smearing of 0.1 eV.", "A metal's distant couplings converge slowly. In our test on 142 metals of up to 16 atoms, by the force theorem, a k-mesh 1.5 times as fine, with the couplings faded out by 36 Å, changed the mean-field temperature by a median 1%. It changed those stiffnesses and magnon speeds that we would give as values by a median 3%, and one in ten by over 14%, and it reversed the order's stability against small turns in 9 of the metals.", "The remaining notes are on the crystal's structure and ground state.", "In its magnetic order, a distortion strains the crystal by up to 0.6% and shifts atoms by up to 0.03 Å, which is averaged out in the structure that is given."]}, "run_times": {"this_property": ["r²SCAN single point (14 atoms, 72 k-points, spin-polarised, light settings): 9 s on 16 vCPUs (AMD EPYC).", "r²SCAN single point with exchange couplings (14 atoms, 384 k-points, spin-polarised): 11 min on 16 vCPUs (Intel Xeon).", "UppASD, classical Heisenberg Monte Carlo temperature scan with the model's ground state and spin waves (4 spins and 1,792 couplings per cell, supercells of some thousands of spins): 15 min on 2 vCPUs (AMD EPYC).", "Together these used 3.5 vCPU-hours."]}}